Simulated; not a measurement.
{"formula": "La2Mg16Ag", "space_group": "R3m", "property": "Bader charges", "method": {"name": "r²SCAN, with Bader's analysis of the density", "program": "our DFT code", "known_error": "In our tests on over 100 crystals, our DFT code's and VASP's mean charges of an element differed by 0.01 e in the median, and by about 0.3 e at most, in perchlorates, where our DFT code's match a calculation with all the electrons."}, "notes": ["A Bader charge is not an oxidation state: in a salt it's usually smaller, and in an alloy it also counts how the atoms share the space.", "Our own script averages the atoms' charges, and gives any maximum of the density on a bond between two like atoms of a non-metal or metalloid to those atoms.", "Electrons between the atoms, as in an electride, count as an atom's unless the density has a maximum there."], "caution": "Some of these results are doubtful; see the notes after them.", "values": {"mean_charges_e": {"La": 1.16, "Mg": null, "Ag": -2.06}, "mean_basin_volumes_Å3": {"La": 30.5, "Mg": 14.9, "Ag": 39.8}, "electrons_outside_the_atoms_per_formula_unit": null}, "structure": {"cell": {"a": 10.265, "c": 15.14}, "sites": [["La", "3a", 0, 0, 0], ["La", "3a", 0, 0, 0.3358], ["Mg", "3a", 0, 0, 0.5799], ["Mg", "9b", 0.1652, 0.8348, 0.1544], ["Mg", "9b", 0.1686, 0.8314, 0.848], ["Mg", "9b", 0.1715, 0.8285, 0.5013], ["Mg", "18c", 0.0004, 0.2978, 0.6684], ["Ag", "3a", 0, 0, 0.7714]], "relaxed_in": "r²SCAN", "starting_structure": "a calculated one from the Alexandria database"}, "ground_state": {"method": "r²SCAN", "program": "our DFT code", "energy_above_hull_meV_per_atom": 22, "magnetic_order": "none"}, "notes_on_the_results": {"notes": ["The density has maxima away from the nuclei, whose 12.53 electrons per formula unit belong to no atom.", "Some are so faint that a small change of the density could remove them. Mg has +0.77 e with them and about −0.02 without, so its charge is not settled.", "The basins leave out 27% of the cell, where the density is under 0.001 electrons per bohr³ or belongs to no atom."]}, "run_times": {"this_property": ["Our DFT code, r²SCAN single point with Bader charges (19 atoms, 200 k-points): 46 s on 16 vCPUs (AMD EPYC)."]}}